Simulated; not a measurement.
{"property": "binding energies and charge levels of a defect pair", "host": "anatase TiO₂", "formula": "TiO2", "space_group": "I4_1/amd", "defect": "an interstitial H next to an interstitial H", "symbol": "H_i–H_i", "method": "The defects' values and the gaps are calculated by DFT, and not measured. The main ones are the hybrid HSE06's, with r²SCAN's beside them where those were obtained. The program is the DFT code, a plane-wave PAW code, at 420 eV, with one mean-value k-point in each supercell. In every functional the cell is held at r²SCAN's lattice, and the host's sites and the distances between them are r²SCAN's. At each charge r²SCAN relaxed many starts in the small cell (sites, bonds made or broken, spins and random moves), and the best of those in the main cell. HSE06 then relaxed the best few at the charges that might be stable, with further starts where a carrier might settle on one atom. Charged cells have Kumagai and Oba's correction (Phys. Rev. B 89, 195205), by our own code, with the static permittivity. Band edges are the perfect crystal's in the same functional, a hybrid's from a coarse mesh plus r²SCAN's change to a fine one, and they aren't shifted to the measured gap. As a check of the size, r²SCAN's lowest structures were relaxed again in the large cell. There is no spin–orbit coupling, dispersion term or vibrational energy. Each run's spin is collinear and fixed. Open shells with no net spin were tried only on dangling bonds in a covalent crystal, or where some moments had turned over by themselves. Holes on separate anions were mostly tried only with parallel spins, so their net spin is undecided.", "known_error": "Against 60 measured levels of pairs, most of them in Si and none a deep one in an oxide, this method's HSE06 missed by 0.09 eV on average and by at most 0.42, so close levels or spins may be in the wrong order, and 14 of the 60 came out metastable or at or beyond a band's edge. Against 18 measured binding energies HSE06 missed by 0.21 eV on average and by at most 0.74, nearly always binding too strongly. Other functionals' values weren't checked against measurements. Levels in wide-gap oxides and nitrides are probably less sure, since they move with the share of exact exchange. The large cell moved about 95% of r²SCAN's levels and bindings by 0.09 eV or less, though it tends to move a layered host's further. Searching 61 defects again, with three times the random moves, found a lower state in HSE06 for 5 of them, by 0.2 to 0.5 eV, and at 7 of 183 stable charges.", "definitions": "The two parts are nearest neighbours of their kinds of site, and an interstitial lies beside its partner or on an atom beside it. A binding energy is the separate parts' energy less the pair's, so it's positive where they attract. At a fixed charge the parts share it in the cheapest way that their counted states allow, which may leave a hole (h⁺) or an electron (e⁻) to the crystal. At a given Fermi level each has its own stable charge, and electrons come and go at that level. A neutral defect is the lowest of its neutral state and its charged ones with their carriers given to the crystal, at the band's edge or self-trapped. Each charge has the lowest sites, shape and spin that were found for it, so a level may join states on unlike sites. Levels are thermodynamic. Stable charges, structures and unlabelled values are HSE06's. A level at or just beyond an edge is of a localised state, and may lie inside the real gap, above all where HSE06's is too narrow. Another functional's values are for the same charges, from its own valence band, and may lie outside its own gap. They're left out where no such state was obtained in it, or its lowest isn't counted. A state isn't counted if a carrier has over 30% of its weight spread on the far half of the atoms, so shallow, hydrogen-like levels are missing, and such a donor or acceptor shows as charged across the gap. Nor is one in which the host breaks down at an extreme charge, by joining its anions with more holes than the parts bring or by further atoms leaving their sites, though most that have a milder charge's shape do count, as do most pairs with v_O at +2. Such states weren't searched in full. A state's energy is its cell's less the perfect cell's, with its electrons exchanged at the valence band's top and no reservoir for its atoms. Its nearest atoms are in Å from its middle. An atom's moment is the spin in its share of the cell, which can be a neighbour's dangling bond's. A small v is a vacancy.", "band_gap_eV": {"HSE06": 3.65, "r2SCAN": 2.53}, "binding_energies": {"at_fixed_charge": [{"reaction": "H_i(+1) + H_i(+1) → H_i–H_i(+2)", "binding_eV": {"HSE06": 0.0, "r2SCAN": 0.01, "r2SCAN_in_the_large_cell": 0.0}}], "by_fermi_level_in_HSE06": [{"fermi_level": "the host's own trapped hole's", "reaction": "H_i(+1) + H_i(+1) → H_i–H_i(+2)", "binding_eV": {"HSE06": 0.0}}, {"fermi_level": "mid-gap", "reaction": "H_i(+1) + H_i(+1) → H_i–H_i(+2)", "binding_eV": {"HSE06": 0.0}}, {"fermi_level": "the conduction band's bottom", "reaction": "H_i(+1) + H_i(+1) → H_i–H_i(+2)", "binding_eV": {"HSE06": 0.0}}], "between_neutral_defects_in_HSE06": {"binding_eV": {"HSE06": 0.0}, "with_their_carriers_in_the_crystal": ["H_i–H_i(+2)", "H_i(+1)"]}}, "stable_charges_in_HSE06": [2], "charge_transition_levels": [], "parts_alone": {"H_i": {"stable_charges_in_HSE06": [1], "charge_transition_levels": []}}, "states": [{"method": "HSE06", "charge": 2, "stable_for_fermi_levels_eV": [0.0, 3.65], "net_spin_μB": 0, "structure": "One H lies between the sites, with 1 O at 0.97 Å. One H lies between the sites, with 1 O at 0.97 Å. Those two atoms are 2.82 Å apart.", "energy_eV": {"HSE06": -38.315}, "of_which_Kumagai_Oba_correction_eV": 0.152, "nearest_atoms": ["H 0.00 -0.33 1.37", "H 0.00 0.33 -1.37", "O 0.00 0.64 1.50", "O 0.00 -0.64 -1.50", "O -1.97 -0.95 0.78", "O 1.97 0.95 -0.78", "O -1.97 0.95 -0.79", "O 1.97 -0.95 0.78", "O 0.00 -2.74 1.61", "O 0.00 2.74 -1.61", "Ti -2.05 0.98 1.18", "Ti 2.05 -0.98 -1.18", "Ti -2.05 -0.98 -1.18", "Ti 2.05 0.98 1.18", "Ti 0.00 0.95 3.68", "Ti 0.00 -0.95 -3.68", "O 0.00 -0.95 4.01"], "next_state_found": {"method": "HSE06", "higher_by_eV": {"HSE06": 0.03}, "net_spin_μB": 0, "structure": "One H lies between the sites, with 1 O at 0.97 Å. One H lies between the sites, with 1 O at 0.97 Å. Those two atoms are 3.30 Å apart."}}, {"method": "HSE06", "charge": 1, "stable_for_fermi_levels_eV": null, "net_spin_μB": 1, "structure": "One H lies between the sites, with 1 O at 0.97 Å. One H lies between the sites, with 1 O at 0.97 Å. Those two atoms are 3.70 Å apart. Its largest moments, in μB, are 0.81 on Ti.", "energy_eV": {"HSE06": -34.537}, "of_which_Kumagai_Oba_correction_eV": 0.062}, {"method": "HSE06", "charge": 0, "stable_for_fermi_levels_eV": null, "net_spin_μB": 2, "structure": "One H lies between the sites, with 1 O at 0.97 Å. One H lies between the sites, with 1 O at 0.97 Å. Those two atoms are 3.72 Å apart. Its largest moments, in μB, are 0.81 on Ti and 0.81 on Ti.", "energy_eV": {"HSE06": -30.727}, "of_which_Kumagai_Oba_correction_eV": 0}], "search": {"charges_tried": [-2, -1, 0, 1, 2], "r2SCAN_relaxations_in_the_small_cell": 201, "r2SCAN_relaxations_in_the_main_cell": 24, "HSE06_relaxations": 17}, "host_crystal": {"lattice": "relaxed in r²SCAN", "primitive_cell_Å": ["-3.7778 0.0000 0.0000", "0.0000 -3.7778 0.0000", "1.8889 1.8889 4.7916"], "atoms_Å": ["Ti 0.0000 -0.9445 1.1979", "Ti -1.8889 -0.9445 3.5937", "O 0.0000 -2.8334 0.7885", "O -1.8889 0.9445 4.0031", "O 0.0000 -0.9445 3.1843", "O -1.8889 -0.9445 1.6073"], "static_permittivity_in_r2SCAN_xx_yy_zz": [57.0, 57.0, 27.0], "supercells": {"small": {"atoms": 72, "nearest_image_Å": 9.6}, "main": {"atoms": 162, "nearest_image_Å": 12.8, "matrix": [[2, -1, 2], [1, -2, -2], [4, 1, 1]], "k_point": [0.23, -0.23, -0.208]}, "large": {"atoms": 324, "nearest_image_Å": 16.5}}}, "notes_on_the_results": {"notes_with_values_in_HSE06_unless_they_name_another_method": ["In HSE06 the host traps a hole by itself, 0.51 eV from the band's edge, so a further one that a defect holds no more than 0.05 eV deeper isn't counted."]}, "run_times": ["search of many r²SCAN relaxations, four at a time, in the small cell, 7 runs (73 to 74 atoms): 404 to 1,376 s each on 16 vCPUs (AMD EPYC).", "r²SCAN relaxation, in the main cell, 25 runs: 55 to 519 s each on 8 vCPUs (AMD EPYC).", "HSE06 band edges, in the primitive cell (6 atoms): 9 s on 32 vCPUs (AMD EPYC).", "r²SCAN band edges, in the primitive cell, 2 runs (6 atoms): 6 to 23 s each on 32 vCPUs (AMD EPYC).", "HSE06 relaxation, in the main cell, 18 runs: 6 to 31 s each on one H100.", "r²SCAN relaxation, in the large cell, 3 runs: 5 to 7 s each on one H100."]}